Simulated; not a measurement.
{"formula": "ZrFe4P2", "space_group": "P4_2/mnm", "property": "magnetocrystalline anisotropy and orbital moments", "method": {"name": "r²SCAN with spin–orbit coupling, in the projected form, by second variation, summed by tetrahedra, without the spins' canting", "program": "dft", "known_error": "On 20 ferromagnetic metals in our tests, given their measured structures and orders, it had the measured easy direction for 16 and the anisotropy constant within a factor of two for 10, but another order can reverse its sign. r²SCAN has no unique form for spins that can tilt. On 60 random magnets with small cells, in the DFT code but with smearing, older PAW data and coarser k-meshes, the spin–orbit part in its multicollinear form, which we trust less, differed from the projected form's by a median of 21%, and had the other sign for 6."}, "notes": ["The anisotropy field is 2K/M, the magnetic hardness is √(K/μ₀M²), and the bound on the energy product is for a coercivity as large as that field.", "The anisotropy is for 0 K, and includes the dipolar energy. We haven't tested the orbital moments against measurements.", "The remaining notes are on the crystal's structure and ground state.", "r²SCAN can give a metal moments that are too large, or that the real one lacks, and can choose the wrong order."], "structure": {"cell": {"a": 7.029, "c": 3.637}, "sites": [["Zr", "2a", 0, 0, 0], ["Fe", "8i", 0.1598, 0.5898, 0], ["P", "4f", 0.289, 0.289, 0]], "relaxed_in": "r²SCAN", "starting_structure": "a calculated one from the Materials Project"}, "values": {"anisotropy_constant_MJ_per_m3": 1.12, "anisotropy_energy_meV_per_magnetic_atom": 0.16, "easy_axis": "c", "direction_is_clear_of_the_k_point_error": true, "anisotropy_field_T": 2.3, "magnetic_hardness_parameter": 0.97, "bound_on_the_energy_product_kJ_per_m3": 299, "spin_magnetisation_T": 1.23, "orbital_moments_μB": {"spins along c": {"Zr": -0.02, "Fe": 0.064}, "spins along a": {"Zr": -0.012, "Fe": 0.056}}}, "ground_state": {"method": "r²SCAN", "program": "dft", "energy_above_hull_meV_per_atom": 0, "magnetic_order": "ferromagnetic"}, "notes_on_the_results": {"notes": ["Spin–orbit coupling is added to the collinear state by second variation. In r²SCAN the spin moments within atomic spheres are Zr −0.13, Fe 2.48 μB.", "The easy axis is c. Spins at right angles to it, along a, cost 0.158 meV per magnetic atom more, so K = 1.12 MJ/m³, to within about 0.03 from the k-points and how they are summed.", "In meV per magnetic atom, the energy along a less that along c is made of +0.137 from spin–orbit coupling in second variation with smearing, +0.009 from removing the smearing and +0.011 from the dipolar fields between the atoms (without a sample's shape). Half the change in each element's spin–orbit energy is Zr −0.007, Fe +0.141, P +0.004. That splits what two elements cause together equally between them, and would add up to the first part if second order were exact.", "Orbital moments are means over a site's atoms, projected on orthogonalised (Löwdin) atomic orbitals, in second variation, and positive where parallel to the atom's spin.", "The dipolar part is summed over the spin density of the run without spin–orbit coupling. It leaves out each atom's field on itself, taking an atom to be all the points that lie nearest to it. With touching spheres as the atoms, it would be +0.012 meV per magnetic atom, in place of +0.011.", "In its projected form, r²SCAN sees the spin density only along the direction that is being tested, so a tilt of the spins away from that direction has no exchange field. Symmetry lets the spins cant when they lie along some of these directions. The projected form leaves out the energy of that canting, which can exceed the whole anisotropy, and reverse its sign.", "The finest k-mesh has 2,000 points. The directions' energies are summed on it by tetrahedra, which have no smearing but converge more slowly with the k-mesh. The density, the spin and orbital moments and the elements' shares have a Gaussian smearing of 0.1 eV. The PAW data and the cutoff, of 561 eV, are the defaults of the DFT code."]}, "run_times": {"this_property": ["r²SCAN single point (14 atoms, 250 k-points, spin-polarised): 32 s on 4 vCPUs (Intel Xeon).", "NumPy and SciPy, dipolar sum over the spin density: 9 s on 4 vCPUs (Intel Xeon).", "r²SCAN single point with force-theorem magnetic anisotropy, continued from the converged state (14 atoms, 250 k-points, 2,000-point k-mesh for the non-self-consistent bands, spin-polarised): 4.5 min on 4 vCPUs (Intel Xeon).", "Together these used 21 vCPU-minutes."]}}